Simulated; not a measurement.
{"formula": "CsMnUS3", "space_group": "Cmcm", "property": "electric field gradients and quadrupole couplings", "method": {"name": "r²SCAN+rVV10", "program": "dft", "known_error": "In our tests on 74 crystals, none a known magnet or with a U, 83 quadrupole couplings lay typically 10% from the measured ones, but small ones can be far off, and in four salts with nearly degenerate d orbitals Fe's Mössbauer splittings were mostly 1.6 to 3 times too large."}, "notes": ["The gradients are for atoms at rest. Vzz is the tensor's principal value of largest size. A coupling is the size of eQVzz/h, for the isotope's tabulated quadrupole moment Q (Stone, IAEA, INDC(NDS)-0833, 2021). A site's number counts its element's sites in the structure's order.", "Spin–orbit coupling is left out, which can move the gradients at and beside U. In our tests it moved some heavy elements' by next to nothing, and Bi's in Bi₂Se₃ by over half.", "The gradients are those of the magnetic state, whose order, uneven filling of the orbitals or slight distortion can give a site a gradient or an asymmetry that the structure's symmetry forbids. Where it makes a site's atoms differ, the largest is given. An NQR line leaves out the hyperfine field of that order, which would split it.", "The remaining notes are on the crystal's structure and ground state.", "A partly filled 5f shell has several states in r²SCAN, and a calculation can end in one that is up to 0.1 eV per atom above the lowest, with another gap and another ranking of the magnetic orders.", "The ground state's moments on uranium are the spins alone, without the orbital moments that spin–orbit coupling brings. The real moments on uranium, and their order, may be quite different, or they may vanish.", "r²SCAN puts the filled 5f levels of uranium too high and the empty ones too low, which can close a gap, and then makes its magnetic order unreliable.", "Without a U, r²SCAN+rVV10 can turn an insulating sulfide or selenide with moments into a metal, as r²SCAN did GaV₄S₈ in our tests, though most such metals had no gap in HSE06 either.", "r²SCAN+rVV10 can give a metal moments that are too large, or that the real one lacks, and can choose the wrong order."], "caution": "Some of these results are doubtful; see the notes after them.", "structure": {"cell": {"a": 4.028, "b": 15.285, "c": 10.663}, "sites": [["Cs", "4c", 0, 0.2643, 0.25], ["Mn", "4c", 0, 0.5413, 0.25], ["U", "4a", 0, 0, 0], ["S", "4c", 0, 0.9519, 0.25], ["S", "8f", 0, 0.3813, 0.5591]], "relaxed_in": "r²SCAN+rVV10", "starting_structure": "a calculated one from the Open Quantum Materials Database"}, "values": {"sites": {"Cs": {"Vzz_1e21_V_per_m2": 7.04, "asymmetry": 0.35, "isotope": "133Cs", "quadrupole_coupling_size_MHz": 0.584, "highest_NQR_line_MHz": 0.123}, "Mn": {"Vzz_1e21_V_per_m2": -5.09, "asymmetry": 0.22, "Vzz_axis": "along c", "isotope": "55Mn", "quadrupole_coupling_size_MHz": 40.6, "highest_NQR_line_MHz": 12.1}, "U": {"Vzz_1e21_V_per_m2": null}, "S1": {"Vzz_1e21_V_per_m2": 3.12, "asymmetry": 0.87, "isotope": "33S", "quadrupole_coupling_size_MHz": 5.23, "highest_NQR_line_MHz": 2.92}, "S2": {"Vzz_1e21_V_per_m2": 3.07, "asymmetry": 0.02, "isotope": "33S", "quadrupole_coupling_size_MHz": 5.16, "highest_NQR_line_MHz": 2.58}}}, "ground_state": {"method": "r²SCAN+rVV10", "program": "dft", "energy_above_hull_meV_per_atom": 3, "magnetic_order": "ferrimagnetic", "kind_of_order_is_decided_in_this_method": false}, "notes_on_the_results": {"notes": ["In 10²¹ V/m², Vzz comes out as +16.8 (asymmetry 0.56) at U. That isn't given as a value, since the f shell may be partly filled, and this calculation can't be relied on for which of its orbitals are filled.", "By Löwdin's projections, Mn's d orbitals hold 5.49 electrons, and dxy + dx²−y² − (dxz + dyz)/2 − dz² is −0.11, with z along the axis of Vzz. These counts move charge from anions to cations, so they compare only between sites with like neighbours, and to about 0.03 electron. A positive imbalance makes Vzz more positive, but uneven p orbitals, which aren't counted, often outweigh it.", "At Cs, S1 and S2, a coarser mesh of k-points may change the gradient by up to a quarter, or by 0.04 × 10²¹ V/m² where it is small.", "Where the asymmetry is near 1, Vzz's sign and axis say little.", "The remaining notes are on the crystal's structure and ground state.", "The magnetic order is undecided, since the lowest states are too close to rank with confidence."]}, "run_times": {"this_property": ["r²SCAN+rVV10 single point with electric field gradients, 2 runs (12 atoms, spin-polarised): 48 s (288 k-points) and 80 s (648 k-points) on 16 vCPUs (AMD EPYC).", "r²SCAN+rVV10 single point (12 atoms, 288 k-points, spin-polarised): 2.1 min on 16 vCPUs (Intel Xeon).", "Together these used 67 vCPU-minutes."]}}